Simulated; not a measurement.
{"material": "amorphous Al₄₁Hf₃₅Ba₂₄ oxide", "family": "amorphous high-κ oxides", "design": {"base": "Al", "second": "Hf", "second_percent": 35, "third": "Ba", "third_percent": 24, "fourth": null, "fourth_percent": 0, "nitrogen": 0}, "nominal_atomic_percent": {"Al": 16.05, "Ba": 9.39, "Hf": 13.7, "O": 60.86}, "method": "The learned potential PET-MAD-S 1.6 cooled 6 melts of about 100 atoms (starting temperature 4300 to 4500 K) at 94 to 99 K/ps, with its pressure corrected to DFT's, to 45% of their starting temperature, and then to 300 K in a few ps. r²SCAN+rVV10 then relaxed each glass's atoms and volume at 0 K. Springs kept the hot anions from pairing. So fast a quench leaves more disorder than a real glass has, and the composition may really crystallise or unmix. VASP then calculated the cells in r²SCAN+rVV10 at one k-point, without spin. A cell counts as relaxed if no force is over 0.15 eV/Å. A learned potential proposes how the ions follow a strain or a field, and directions in which it slides are pinned. That can leave one cell's modulus a fifth too high. The moduli are Voigt's averages, an upper bound. Neighbours are counted within 1.32 times the cation's usual distance to its three nearest anions, and their means are over the cations. The mean bond length averages each kind of bond's median. The formation energy is from the elements' crystals and molecules, whose runs had their own cutoff and k-meshes, with no correction. The electrons' responses are plain r²SCAN's. The spectrum is of independent electrons on a finer mesh, with the empty bands raised by HSE06's shift. Tauc's line is fitted where α is 30,000 to 200,000 per cm, and no gap is given where it ends well below the cells' lowest transitions. The index is at 633 nm, from ε∞ in a finite field, with that spectrum's dispersion.", "check_against_measurements": {"summary": "Against measurements on dense films and bulk glasses of oxides and oxynitrides, this method's mean error, and its root-mean-square error in a change, were: density 1% low and 5% (45 cases); Young's modulus 18% low and 21% (29 cases); index 1% high and 3% (34 cases); dielectric constant κ 3% low and 37% (76 cases); Tauc gap 13% low and 23% (31 cases, and 1 with no value). Over amorphous materials of all sorts, they were 1% high and 2% for 50 bond lengths, and 1% high and 13% for 53 coordination numbers. No formation energy or thermal conductivity was compared.", "properties": {"density": {"bar": "met", "least_change_taken_as_resolved": "12%"}, "Young's modulus": {"bar": "missed, with an error in a change of 21% (23% among films), against a bar of 11% and 64% for predicting no change", "least_change_taken_as_resolved": "26%"}, "refractive index": {"bar": "missed, with an error in a change of 4.1% among films, against a bar of 3.5% and 19% for predicting no change", "least_change_taken_as_resolved": "7%"}, "dielectric constant κ": {"bar": "missed, with an error in a change of 37% (45% among films), against a bar of 15% and 90% for predicting no change", "least_change_taken_as_resolved": "57%"}, "Tauc gap": {"bar": "missed, with an error in a change of 23%, against a bar of 9% and 39% for predicting no change", "least_change_taken_as_resolved": "26%"}, "mean bond length": {"bar": "missed, with an error in a change of 2.7% among films, against a bar of 2% and 22% for predicting no change", "least_change_taken_as_resolved": "4%"}, "mean coordination number": {"bar": "missed, with an error in a change of 13% (15% among films), against a bar of 10% and 69% for predicting no change", "least_change_taken_as_resolved": "17%"}}}, "density_g_per_cm3": {"mean": 5.874, "standard_error": 0.049, "cells": 6}, "youngs_modulus_gpa": {"mean": 86.066, "standard_error": 3.049, "cells": 6}, "refractive_index": {"mean": 1.812, "standard_error": 0.008, "cells": 4}, "static_dielectric_constant": {"mean": 11.951, "standard_error": 0.329, "cells": 4}, "tauc_gap_ev": {"mean": 5.692, "standard_error": 0.024, "cells": 4}, "mean_coordination": {"mean": 5.585, "standard_error": 0.046, "cells": 6}, "mean_bond_length_angstrom": {"mean": 2.223, "standard_error": 0.008, "cells": 6}, "formation_energy_ev_per_atom": {"mean": -3.43, "standard_error": 0.003, "cells": 6}, "reuss_lower_bound_on_youngs_modulus_gpa": 76.84, "neighbours": {"Al": {"O": {"number": 4.177, "median_distance_angstrom": 1.77}}, "Ba": {"O": {"number": 7.571, "median_distance_angstrom": 2.801}}, "Hf": {"O": {"number": 5.878, "median_distance_angstrom": 2.09}}, "O": {"Al": {"number": 1.102, "median_distance_angstrom": 1.77}, "Ba": {"number": 1.165, "median_distance_angstrom": 2.801}, "Hf": {"number": 1.324, "median_distance_angstrom": 2.09}}}, "spectrum": {"note": "Near and below the gap it includes the defect states that so fast a quench leaves.", "photon_energy_ev": [4.7, 5.2, 5.7, 6.2, 6.7, 7.2, 7.7, 8.2, 8.7], "epsilon_2": [0.0, 0.007, 0.043, 0.211, 0.645, 1.461, 2.505, 3.375, 3.797]}, "notes_on_the_results": {"remarks": ["HSE06's highest filled and lowest empty levels at Γ, which may be a defect's, lie 5.18, 5.21, 5.04, 5.25 eV apart in the cells. It puts the six levels on each side of the gap 1.09 eV further apart, on average, than r²SCAN does.", "Tauc's line is fitted to the cells' mean r²SCAN spectrum of independent electrons, raised by that much, where α is 30,000 to 200,000 cm⁻¹. α first reaches 10,000 cm⁻¹ at 5.85 eV and 100,000 cm⁻¹ at 6.75 eV.", "The cells' own indices are 1.807, 1.818, 1.832, 1.792, and those cells' mean density is 5.817 g/cm³."]}, "run_times": ["melt and quench on the learned potential PET-MAD-S 1.6 (with VASP's single points, to correct its pressure), 6 runs (97 to 102 atoms): 4,627 to 5,818 s each on 4 vCPUs (AMD EPYC).", "r²SCAN+rVV10 relaxation in VASP, 6 runs (97 to 102 atoms): 192 to 704 s each on 16 vCPUs (AMD EPYC, Intel Xeon).", "r²SCAN response to a field in VASP, 4 runs (97 to 102 atoms): 839 to 1,440 s each on 16 vCPUs (AMD EPYC, Intel Xeon).", "r²SCAN+rVV10 force constants in VASP, 4 runs (97 to 102 atoms): 273 to 765 s each on 16 vCPUs (AMD EPYC).", "r²SCAN+rVV10 elastic constants in VASP, 6 runs (97 to 102 atoms): 668 to 1,399 s each on 16 vCPUs (AMD EPYC, Intel Xeon).", "HSE06 levels in VASP, 4 runs (97 to 102 atoms): 159 to 359 s each on 16 vCPUs (AMD EPYC).", "r²SCAN optical spectrum in VASP, 4 runs (97 to 102 atoms): 380 to 1,371 s each on 16 vCPUs (AMD EPYC, Intel Xeon)."]}